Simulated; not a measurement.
{"formula": "Sr3Ni2Cu2As4", "space_group": "P-3m1", "property": "Bader charges", "method": {"name": "r²SCAN, with Bader's analysis of the density", "program": "our DFT code", "known_error": "In our tests on over 100 crystals, our DFT code's and VASP's mean charges of an element differed by 0.01 e in the median, and by about 0.3 e at most, in perchlorates, where our DFT code's match a calculation with all the electrons."}, "notes": ["Sites are numbered by element in the order of the structure's list, and are given only where an element's atoms differ by 0.05 e or more.", "A Bader charge is not an oxidation state: in a salt it's usually smaller, and in an alloy it also counts how the atoms share the space.", "Our own script averages the atoms' charges, and gives any maximum of the density on a bond between two like atoms of a non-metal or metalloid to those atoms.", "Electrons between the atoms, as in an electride, count as an atom's unless the density has a maximum there."], "structure": {"cell": {"a": 4.118, "c": 15.71}, "sites": [["Sr", "1a", 0, 0, 0], ["Sr", "2c", 0, 0, 0.282], ["Ni", "2d", "1/3", "2/3", 0.446], ["Cu", "2d", "1/3", "2/3", 0.8579], ["As", "2d", "1/3", "2/3", 0.1394], ["As", "2d", "1/3", "2/3", 0.5897]], "relaxed_in": "r²SCAN", "starting_structure": "a calculated one from the Alexandria database"}, "values": {"mean_charges_e": {"Sr": 1.4, "Ni": 0.06, "Cu": -0.16, "As": -1.0}, "charges_of_unlike_sites_e": {"As1": -1.22, "As2": -0.78}, "mean_basin_volumes_Å3": {"Sr": 18.7, "Ni": 15.7, "Cu": 17.6, "As": 27.0}}, "ground_state": {"method": "r²SCAN", "program": "our DFT code", "energy_above_hull_meV_per_atom": 57, "magnetic_order": "none"}, "run_times": {"this_property": ["Our DFT code, r²SCAN single point with Bader charges (11 atoms, 576 k-points): 37 s on 4 vCPUs (AMD EPYC)."]}}